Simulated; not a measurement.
{"formula": "ZnIn14Ga", "space_group": "Cmmm", "property": "orbital make-up of the electronic states", "method": {"name": "r²SCAN, with Löwdin's projections of the states", "program": "our DFT code", "known_error": "In our tests on 61 crystals, our DFT code and VASP agreed within 0.05 eV on a centre and 1 point on a share nine times in ten, but another choice of orbitals often changes a share by 10 to 60% of itself, and typically moves a centre by 0.1 eV, or by 0.3 for an early metal's d and 0.7 for a metal's p."}, "notes": ["Our DFT code projects the states on free atoms' orbitals, made orthogonal by Löwdin's method, and our own script averages over energy, so counts and shares are approximate.", "A shell's centre is the mean energy of the middle 80% of its filled states, over all its element's atoms, and its marks are the means around their 10% and 90% points. Its count includes its share of the bonds, so a formally empty shell has one too.", "In our tests against measurement (in arXiv:1505.05245 and arXiv:2007.11150), r²SCAN put the d states of Zn and Cd 1.6 to 3.2 eV too high.", "Energies are from the Fermi level, and states are counted down to −17 eV. A shell may have gaps between its marks, so its centre is a mean and needn't be a level. Weight in a distant band can pull a mark far out, and the centre too.", "Densities of states are of both spins, and are converged to about 5%, except beside narrow peaks and in dips. Those at the Fermi level are averaged over about 0.1 eV, so beside a steep edge they take in its tail.", "The rest of the states lies in shells that aren't named, such as most elements' outer s, or in no orbital, as between the atoms. Most metals' empty p shells aren't projected on, so their neighbours' counts and shares take in part of that weight.", "These states are calculated without spin–orbit coupling, which would split In 5p."], "structure": {"cell": {"a": 9.08, "b": 9.718, "c": 9.088}, "sites": [["Zn", "2a", 0, 0, 0], ["In", "2c", 0.5, 0, 0.5], ["In", "2d", 0, 0, 0.5], ["In", "4e", 0.25, 0.25, 0], ["In", "4f", 0.25, 0.25, 0.5], ["In", "8n", 0, 0.2546, 0.2424], ["In", "8o", 0.2421, 0, 0.2344], ["Ga", "2b", 0.5, 0, 0]], "relaxed_in": "r²SCAN", "starting_structure": "a calculated one from the Alexandria database"}, "values": {"filled_shells": {"Zn 3d": {"electrons_per_atom": 10.0, "centre_eV": -7.44, "lower_mark_eV": -7.6, "upper_mark_eV": -7.3}, "In 5s": {"electrons_per_atom": 1.3, "centre_eV": -4.55, "lower_mark_eV": -8.5, "upper_mark_eV": -1.0}, "In 5p": {"electrons_per_atom": 1.8, "centre_eV": -3.7, "lower_mark_eV": -8.0, "upper_mark_eV": -0.6}, "Ga 4s": {"electrons_per_atom": 1.4, "centre_eV": -4.92, "lower_mark_eV": -8.8, "upper_mark_eV": -1.2}, "Ga 4p": {"electrons_per_atom": 1.7, "centre_eV": -3.57, "lower_mark_eV": -8.0, "upper_mark_eV": -0.6}}, "states_at_the_fermi_level_per_eV_per_atom": null, "mean_states_per_eV_per_atom_in_ranges_from_the_fermi_level": {"−1.5 to 0 eV": 0.42, "−0.3 to 0 eV": 0.41, "0 to 0.3 eV": 0.43, "0 to 1.5 eV": 0.45}, "shares_at_the_fermi_level_percent": {"In 5p": 60, "In 5s": 27, "Ga 4p": 5, "Ga 4s": 2, "the rest": 6}, "states_at_the_fermi_level_per_eV_per_atom_of_its_element": null}, "ground_state": {"method": "r²SCAN", "program": "our DFT code", "energy_above_hull_meV_per_atom": 58, "magnetic_order": "none"}, "notes_on_the_results": {"notes": ["No value is given for the states at the Fermi level, since the k-mesh may be too coarse for them.", "Within 1.5 eV of the Fermi level the density of states, per eV and atom and averaged over about 0.1 eV, is highest (0.47) at −1.00 eV. Within 1.5 eV of the Fermi level it is lowest (0.36) at the lower end of that range."]}, "run_times": {"this_property": ["Our DFT code, r²SCAN single point with density of states (16 atoms, 144 k-points, 800-point k-mesh for the density of states): 47 s on 16 vCPUs (AMD EPYC)."]}}